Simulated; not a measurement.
{"formula": "Li2Ba2US5", "space_group": "C2/m", "property": "refractive index and optical absorption", "method": {"name": "r²SCAN by independent particles, moved to HSE06's gap, without excitons, local fields, phonons or spin–orbit coupling", "program": "dft", "known_error": "We have no test on magnets, and in our tests on 54 other crystals with direct gaps over 1.2 eV, it missed the refractive index measured below the gap by 3% on average."}, "notes": ["Spin–orbit coupling, which is left out, splits a partly filled f shell, and may change the gap and this spectrum markedly.", "The onsets share the error of HSE06's gap. We have no test on such magnets, and in our tests on four magnetic dioxides of actinides HSE06 missed the measured gap by 0.3 eV on average.", "The remaining notes are on the crystal's structure and ground state.", "A partly filled 5f shell has several states in r²SCAN, and a calculation can end in one that is up to 0.1 eV per atom above the lowest, with another gap and another ranking of the magnetic orders.", "The ground state's moments on uranium are the spins alone, without the orbital moments that spin–orbit coupling brings. The real moments on uranium, and their order, may be quite different, or they may vanish.", "r²SCAN puts the filled 5f levels of uranium too high and the empty ones too low, so the real gap may be much wider than r²SCAN's.", "With spin–orbit coupling a gap in r²SCAN is usually too narrow, so it needn't be nearer the real one than the gap without.", "r²SCAN can choose the wrong magnetic order, or give one to a crystal that really has none."], "caution": "Some of these results are doubtful; see the notes after them.", "values": {"refractive_index_at_long_wavelengths": 2.19, "electronic_permittivity": 4.81, "refractive_index_at_589_nm": 2.33, "refractive_index_at_589_nm_by_polarisation": {"at 22° from a": 2.18, "at 50° from c": 2.3, "along b": 2.49}, "birefringence_at_long_wavelengths": 0.159, "birefringence_at_589_nm": 0.302, "abbe_number": null, "onset_of_direct_absorption_at_1_per_μm_eV": 2.42, "onset_above_band_gap_eV": 0.15, "onset_of_direct_absorption_at_10_per_μm_eV": 2.95, "direct_absorption_at_589_nm_per_μm": 0, "efficiency_of_an_ideal_solar_cell_0.5_μm_thick_by_direct_absorption_percent": 13.0}, "structure": {"cell": {"a": 13.725, "b": 4.187, "c": 9.732, "beta": 118.3}, "sites": [["Li", "4i", 0.4287, 0, 0.6754], ["Ba", "4i", 0.1712, 0, 0.7167], ["U", "2a", 0, 0, 0], ["S", "2d", 0, 0.5, 0.5], ["S", "4i", 0.1543, 0, 0.2969], ["S", "4i", 0.395, 0, 0.0651]], "relaxed_in": "r²SCAN", "starting_structure": "a guess, made by putting other elements into another crystal's structure, and relaxing or resizing it with learned potentials"}, "ground_state": {"method": "r²SCAN", "program": "dft", "energy_above_hull_meV_per_atom": 0, "magnetic_order": "antiferromagnetic", "kind_of_order_is_decided_in_this_method": false}, "notes_on_the_results": {"notes": ["Every transition is moved up by 1.42 eV, which makes the least direct gap 2.36 eV, as in HSE06. The band gap in HSE06 is 2.27 eV, and without phonons nothing is absorbed between the two.", "The transition across r²SCAN's least direct gap is weak: its Kane energy 2|p|²/m is 0.01 eV, as a mean over polarisations. The first transition at that point whose mean Kane energy is 1 eV or more lies 2.74 eV higher.", "Some polarisation reaches 1 per μm at 2.37 eV, and at 3.28 eV all of them do, a spread of 0.91 eV. The first polarisation lies along b and the last along b, 0° apart.", "Up to 9 eV, the mean ε₂, smoothed by 0.1 eV, has peaks of 1.2 at 2.9 eV and 7.8 at 8.2 eV.", "The mean index rises by 0.1170 from 656 to 486 nm, for an Abbe number of 11.4, which doesn't count, since the crystal absorbs at or near those wavelengths.", "Sunlight (AM1.5G) offers 9.4 mA/cm² above the band gap of 2.27 eV, of which a film 500 nm thick on a mirror, with no reflection at its front, absorbs 7.2 by direct transitions. With only the radiative loss of a perfect absorber with that gap, a film's efficiency would be 13.0%. That is as uncertain as the absorption near the edge.", "The shift exceeds the gap that it corrects, so the strength of the absorption near the edge is uncertain. Where that absorption is strong, the index is uncertain too, even at long wavelengths. In a magnet one shift for all transitions is crude, and those within an ion's own shell, which colour many such crystals, are missing. With uranium, spin–orbit coupling could lower the edge by anything from almost nothing to about 1.2 eV, and no value from this spectrum is corrected for that. If p, d or f levels of uranium form a band edge, spin–orbit coupling mixes them, which can brighten a weak or forbidden transition, though not one that parity forbids, and can shrink the spread between polarisations. r²SCAN misplaces the f levels of uranium, so the transitions from or to them are unreliable.", "The remaining notes are on the crystal's structure and ground state.", "The magnetic order is undecided, since the lowest states are too close to rank with confidence."]}, "run_times": {"this_property": ["HSE06 single point with band energies, 2 runs (20 atoms, 15 k-points, bands at 8 k-points, spin-polarised): 13 to 23 min each on 16 vCPUs (Intel Xeon).", "PBEsol+U single point, 2 runs (20 atoms, 12 k-points, spin-polarised): 20 s to 2.1 min each on 4 vCPUs (Intel Xeon).", "PBEsol+U search for the lowest filling of the orbitals (20 atoms, 12 k-points, spin-polarised, light settings): 8.0 min on 4 vCPUs (Intel Xeon).", "r²SCAN single point with independent-particle optics, 2 runs (20 atoms, 96 k-points, spin-polarised): 2.7 min (1 k-point for the optics, 74 empty bands) and 30 min (134 empty bands, k·p interpolation between the k-points) on 16 vCPUs (Intel Xeon).", "Together these used 19 vCPU-hours."]}}